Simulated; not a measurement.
{"formula": "BaSrCuSi3", "space_group": "Fmmm", "property": "orbital make-up of the electronic states", "method": {"name": "r²SCAN, with Löwdin's projections of the states", "program": "our DFT code", "known_error": "In our tests on 61 crystals, our DFT code and VASP agreed within 0.05 eV on a centre and 1 point on a share nine times in ten, but another choice of orbitals often changes a share by 10 to 60% of itself, and typically moves a centre by 0.1 eV, or by 0.3 for an early metal's d and 0.7 for a metal's p."}, "notes": ["Our DFT code projects the states on free atoms' orbitals, made orthogonal by Löwdin's method, and our own script averages over energy, so counts and shares are approximate.", "A shell's centre is the mean energy of the middle 80% of its filled states, over all its element's atoms, and its marks are the means around their 10% and 90% points. Its count includes its share of the bonds, so a formally empty shell has one too.", "Energies are from the Fermi level, and states are counted down to −12 eV, or −17 for Ba 5p and Si 3p. A shell may have gaps between its marks, so its centre is a mean and needn't be a level. Weight in a distant band can pull a mark far out, and the centre too.", "Densities of states are of both spins, and are converged to about 5%, except beside narrow peaks and in dips. Those at the Fermi level are averaged over about 0.1 eV, so beside a steep edge they take in its tail.", "The rest of the states lies in shells that aren't named, such as most elements' outer s, or in no orbital, as between the atoms. Most metals' empty p shells aren't projected on, so their neighbours' counts and shares take in part of that weight.", "The empty d shells of Ba and Sr are projected on for the shares, and not for the counts.", "The d shells of Ba and Sr are wide enough to take in part of the neighbours' states, so their weight at the Fermi level can be too high.", "These states are calculated without spin–orbit coupling, which would split Ba 5p."], "values": {"filled_shells": {"Ba 5p": {"electrons_per_atom": 6.0, "centre_eV": -13.34, "lower_mark_eV": -13.6, "upper_mark_eV": -12.1}, "Cu 3d": {"electrons_per_atom": 9.8, "centre_eV": -3.2, "lower_mark_eV": -3.8, "upper_mark_eV": -2.3}, "Si 3p": {"electrons_per_atom": 3.5, "centre_eV": -2.58, "lower_mark_eV": -6.6, "upper_mark_eV": -0.6}}, "states_at_the_fermi_level_per_eV_per_atom": 0.15, "mean_states_per_eV_per_atom_in_ranges_from_the_fermi_level": {"−1.5 to 0 eV": 0.49, "−0.3 to 0 eV": 0.29, "0 to 0.3 eV": 0.15, "0 to 1.5 eV": 0.31}, "shares_at_the_fermi_level_percent": {"Si 3p": 50, "Sr 4d": 19, "Ba 5d": 17, "Cu 3d": 4, "the rest": 10}, "states_at_the_fermi_level_per_eV_per_atom_of_its_element": {"Ba 5d": 0.15, "Sr 4d": 0.18, "Cu 3d": 0.039, "Si 3p": 0.15}}, "structure": {"cell": {"a": 8.305, "b": 9.745, "c": 14.239}, "sites": [["Ba", "8h", 0, 0.2459, 0], ["Sr", "8f", 0.25, 0.25, 0.25], ["Cu", "8i", 0, 0, 0.3326], ["Si", "8i", 0, 0, 0.1691], ["Si", "16n", 0.2484, 0, 0.4148]], "relaxed_in": "r²SCAN", "starting_structure": "a calculated one from the Open Quantum Materials Database"}, "ground_state": {"method": "r²SCAN", "program": "our DFT code", "energy_above_hull_meV_per_atom": 4, "magnetic_order": "none"}, "notes_on_the_results": {"notes": ["Within 1.5 eV of the Fermi level the density of states, per eV and atom and averaged over about 0.1 eV, is highest (0.89) at the lower end of that range. Within 1.5 eV of the Fermi level it is lowest (0.14) at +0.10 eV."]}, "run_times": {"this_property": ["Our DFT code, r²SCAN single point with density of states, 2 runs (12 atoms, 6×6×6 k-mesh, 12×12×12 k-mesh for the density of states): 35 to 37 s each on 16 vCPUs (AMD EPYC).", "Of these, the runs added for the analysis of the shells (methods run: r²SCAN) used 9.3 vCPU-minutes.", "Of these, the runs added for the analysis of the Fermi level (methods run: r²SCAN) used 9.9 vCPU-minutes.", "A calculation may also rest on runs that weren't added for it."]}}